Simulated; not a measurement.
{"formula": "Ti3GeC2", "space_group": "P6_3/mmc", "property": "relaxed structure and ground state", "method": {"name": "r²SCAN+rVV10", "program": "dft", "in_general": "The crystal is relaxed with density functional theory in a plane-wave PAW code, using r²SCAN+rVV10, with spin. That is r²SCAN, a meta-GGA functional, with the nonlocal rVV10 term for dispersion forces. DFT starts from a learned potential's guess (PET-MAD or PET-OMat) where that lies near the starting structure, and from the starting structure too where the guess goes far. A few collinear magnetic orders are tried wherever a moment survives, and the relaxation keeps the starting symmetry unless such an order lowers it. All this is at 0 K, for perfectly ordered crystals, without zero-point energy, spin–orbit coupling or a Hubbard U."}, "structure": {"cell": {"a": 3.084, "c": 17.762}, "sites": [["Ti", "2a", 0, 0, 0], ["Ti", "4f", "1/3", "2/3", 0.133], ["Ge", "2b", 0, 0, 0.25], ["C", "4f", "1/3", "2/3", 0.572]], "relaxed_in": "r²SCAN+rVV10", "starting_structure": "a calculated one from the Materials Project", "before_relaxation": {"space_group": "P6_3/mmc", "cell": {"a": 3.092, "c": 17.814}, "sites": [["Ti", "2a", 0, 0, 0], ["Ti", "4f", "1/3", "2/3", 0.133], ["Ge", "2b", 0, 0, 0.25], ["C", "4f", "1/3", "2/3", 0.572]]}}, "values": {"volume_Å3_per_atom": 12.19, "density_g_per_cm3": 5.45, "formation_energy_eV_per_atom": -0.981, "cohesive_energy_eV_per_atom": 6.69, "band_gap_eV": 0.0, "magnetic_order": "none"}, "notes_on_the_results": {"notes": ["Relaxed Ti₃GeC₂: space group P6_3/mmc, 12 atoms in the primitive cell, 12.19 Å³ per atom, 5.45 g/cm³", "Neighbours: Ti1 has 6 C at 2.19 Å and 12 Ti (6 at 2.96 and 6 at 3.08 Å) [TiC₆ octahedron]. Ti2 has 3 C at 2.08 Å, 3 Ge at 2.74 Å and 9 Ti (3 at 2.96 and 6 at 3.08 Å). Ge has 6 Ti at 2.74 Å and 6 Ge at 3.08 Å [anticuboctahedron]. C has 6 Ti (3 at 2.08 and 3 at 2.19 Å) [CTi₆ octahedron, angles 87 to 95°].", "Formation energy: −0.981 eV per atom, from ω-Ti (space group P6/mmm, lower in r²SCAN+rVV10 than its usual form), Ge (space group Fd-3m) and graphite (space group P6_3/mmc).", "Magnetism: no moments. No lower state came from starting with parallel spins.", "Band gap (r²SCAN+rVV10): none, so it is a metal. The density of states at the Fermi level, averaged over about 0.1 eV, is 0.32 per eV per atom."]}, "run_times": {"this_calculation": ["r²SCAN+rVV10 single point, 5 runs (12 atoms): from 8 s (288 k-points, light settings) to 13 s (288 k-points, spin-polarised, light settings) on 4 vCPUs, summing to 52 s.", "r²SCAN+rVV10 relaxation (12 atoms, 432 k-points, 6 steps): 8 s on 16 vCPUs (Intel Xeon).", "r²SCAN+rVV10 single point with band energies (12 atoms, 507 k-points, bands at 153 k-points): 16 s on 16 vCPUs (Intel Xeon).", "Together these used 9.9 vCPU-minutes."]}}